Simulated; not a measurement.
{"formula": "Mo3N2", "space_group": "R-3c", "property": "relaxed structure and formation energy", "method": {"name": "r²SCAN", "program": "dft", "known_error": "On compounds other than oxides and halides in our tests, it missed measured formation enthalpies by 0.06 eV per atom and volumes by 1.6% on average. Its competing phases and elements may have used any of our builds. Put on one zero, their energies agreed within 0.13 meV per atom in nine of ten, but about one magnetic run in fifty ended in another state."}, "notes": ["A learned potential took the relaxation's first steps, and DFT finished it. No distortion of lower symmetry was looked for, except any that an order of spins or orbitals brings, so the crystal may be unstable against one.", "The hull is built from a list of measured and predicted phases of these elements, in the same method. Most of those were relaxed by a learned potential and then loosely by DFT, which in a few left the potential's cell as it was.", "In our tests the cohesive energies of 22 transition metals missed by 0.4 eV per atom on average, and a compound carries its elements' errors in proportion.", "The states at the Fermi level are averaged over about 0.1 eV.", "The formation energy is relative to bcc Mo and N₂ molecules."], "caution": "Some of these results are doubtful; see the notes after them.", "structure": {"cell": {"a": 5.003, "c": 15.681}, "sites": [["Mo", "18e", 0.3335, 0, 0.25], ["N", "12c", 0, 0, 0.1625]], "relaxed_in": "r²SCAN", "before_relaxation": {"source": "a calculated one from the Alexandria database", "space_group": "R-3c", "cell": {"a": 5.049, "c": 15.729}, "sites": [["Mo", "18e", 0.3327, 0, 0.25], ["N", "12c", 0, 0, 0.1622]]}}, "values": {"formation_energy_eV_per_atom": -0.343, "energy_above_hull_meV_per_atom": 93, "cohesive_energy_eV_per_atom": 5.64, "band_gap_eV": 0.0, "states_at_fermi_level_per_eV_per_atom": 0.61, "unenhanced_sommerfeld_coefficient_mJ_per_K2_per_mol_of_atoms": 1.44, "density_g_per_cm3": 9.26, "volume_Å3_per_atom": 11.33, "magnetic_order": "none", "dimensions_of_bonding": 3, "is_polar": false, "nearest_neighbours_Å": {"Mo–N": 2.08}, "neighbours": {"Mo": "4 N (2 at 2.08 and 2 at 2.16 Å) and 12 Mo (6 at 2.89 and 6 at 3.10 Å)", "N": "6 Mo (3 at 2.08 and 3 at 2.16 Å)"}, "lowest_mixture_of_other_formulas": [{"formula": "Mo5N6", "space_group": "P6_3/mcm", "share_of_atoms": 0.733, "formation_energy_eV_per_atom": -0.595, "structure_is_by_analogy": true}, {"formula": "Mo", "share_of_atoms": 0.267}], "energy_above_that_mixture_meV_per_atom": 93}, "notes_on_the_results": {"notes": ["Through its 4 N, Mo shares edges with 4 Mo, and corners with 12 Mo (Mo–N–Mo 88 to 177°).", "Another structure of this formula, one from OQMD in space group R-3m, lies 78 meV per atom below the crystal. That structure has a formation energy of −0.421 eV per atom and 11.2 Å³ per atom, and is listed with 5 atoms in its primitive cell. On its own mesh of k-points, that structure's gap is zero in r²SCAN.", "The relaxed crystal is itself among the listed phases, one built by analogy with a form of Cr₃N₂.", "No lower state came from starting with parallel or opposed spins."]}, "run_times": {"relaxation_and_ground_state": ["The learned potential PET-MAD, first guess at the structure, which DFT may not use (10 atoms): 15 s on 4 vCPUs (AMD EPYC).", "r²SCAN single point, 8 runs (10 atoms): from 5 s (320 k-points, light settings) to 17 s (320 k-points, spin-polarised, light settings) on 4 vCPUs (AMD EPYC), summing to 80 s.", "r²SCAN single point, 4 runs (spin-polarised, light settings): from 7 s (20 atoms, 200 k-points) to 10 s (20 atoms, 160 k-points) on 16 vCPUs (AMD EPYC), summing to 36 s.", "r²SCAN relaxation, 2 runs (10 atoms): 7 s (432 k-points, 6 steps) and 7 s (800 k-points, 4 steps) on 16 vCPUs (AMD EPYC).", "r²SCAN single point with band energies (10 atoms, 432 k-points, bands at 208 k-points): 8 s on 16 vCPUs (AMD EPYC).", "Together these used 22 vCPU-minutes."]}}